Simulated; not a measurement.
{"step": "SiH3OC(CH3)(CHC(CH3)(O))* → acac* + SiH3*", "abbreviations": {"acac": "acetylacetonate, C5H7O2"}, "face": "CsCl-type RuSi(110)", "about": "Part of a network of reactions for the thermal atomic layer deposition of RuSi on itself. The slab was cut from the crystal at rev-vdW-DF2's lattice (a = 2.931 Å), and is 6.3 Å thick, with its lowest 50% of atoms held and Ru and Si outermost. In rev-vdW-DF2 it had the lowest surface energy of 8 endings of 5 low-index faces that aren't polar, each in its smallest cell, at chemical potentials midway between those of the film's equilibria with its two neighbouring solids. In rev-vdW-DF2's tests of this slab with Cl, CO and an adatom, a finer k-mesh than the energies' moved an energy of adsorption by up to 0.03 eV (1.5%), a wider cell (where the site was the same) by 0.02 eV (1.1%), and more held layers by 0.04 eV (2.2%), where the percentages are of those energies' mean size. The film is taken to be this form of the crystal, though it may grow in another, or be amorphous.", "method": "Plane-wave PAW DFT in our DFT code. rev-vdW-DF2 made the structures and vibrations, from starts that learned potentials proposed, and r²SCAN+rVV10, optB88-vdW and RPBE are single points on those structures. optB88-vdW is close kin to rev-vdW-DF2, so their agreement shows little, and RPBE has no dispersion, so it binds large fragments too weakly. A star marks what is adsorbed. Each fragment is alone in its cell on a clean face, where a film that grows is crowded and rough. Energies are electronic, with no zero-point energy unless they say so. The slab is Ru32Si32, with its lowest 32 atoms held, in a cell of 0.97 nm² by 25 Å, with a dipole correction. Its k-mesh is 2×2 shifted for structures and 3×3 for energies, which are extrapolated from a Gaussian smearing of 0.2 eV. Each energy had a search for lower electronic states. rev-vdW-DF2's also tested for a magnet, and the other methods have spin only where it found one. Wavenumbers are with the slab held still, so by the reduced mass the stretch of a bond to one of its atoms is too low, by up to about half where that atom is much the lighter. Reactants and products are each at their lowest found, and apart, from runs that aren't among those timed here. For a metal complex that any cycle doses, a whole silane, H2, O2, O3 and N2O, that is only among the forms in which it lands from the gas. Free molecules and solids were relaxed in rev-vdW-DF2 too, in cells and meshes of their own, and each method has one cutoff for them and the slab. Atoms count as bonded within 1.22 times the sum of their covalent radii plus 0.1 Å, and hollows of different stacking aren't told apart.", "search": "The learned potential PET-MAD began 18 scans and 40 guesses with the bonds half made, and refined the lowest, which it also tried at 24 other places. Another learned potential climbed from 32 copies of the lowest tops. DFT tried 4 of the lowest paths, and a lower one may exist. Moves between sites and conformers are taken to be faster than the step. One calculator jumped between all these structures, which is the likely cause of any warning on its trajectory's energy.", "known_errors": ["Against 15 barriers of small molecules on Ru, Rh, Ir and NiAl, derived from measurements (three are those of functionals that match molecular beams, one of them RPBE), the mean absolute error was 0.41 eV (46% of the mean size) in rev-vdW-DF2, 0.50 (55%) in r²SCAN+rVV10, 0.35 (39%) in optB88-vdW and 0.16 (18%) in RPBE. On average rev-vdW-DF2 put the 7 from the gas 0.56 eV (77%) too low, the 5 splittings on the surface 0.29 eV (31%) too low and the 3 recombinations 0.28 eV (22%) too high. In rev-vdW-DF2, 29 differences between them of over 0.2 eV (0.87 on average) were 58% off, and 86% had the right sign. So rev-vdW-DF2 missed our pass mark (0.2 eV and 25%, with differences under 50% off and 85% right in sign). RPBE met it. Trends between faces are barely tested. No measured case had a halogen, a precursor or a large ligand, or was on Mo or a silicide.", "A random 162 steps were searched again on PET-MAD alone, about three times as hard and from another seed. In rev-vdW-DF2 its top was over 0.1 eV lower (about 14% of a typical barrier) in 24, and that much higher in 11. Only 10 of the lower ones were converged saddles that lead to the products, and those were at most 0.5 eV lower.", "As a test of the program alone, VASP made r²SCAN+rVV10 single points on the same structures for 1099 steps of smaller fragments without spin. Its barriers differed from our DFT code's by a mean 0.004 eV (0.6% of their mean size), and by at most 0.03."], "outcome": "The top is a saddle that was converged on DFT's forces, with a negative curvature along its mode. DFT relaxations from its two sides gave the structures before and after it. Those could stop at 0.05 eV/Å, so either may be a shelf and no true minimum.", "top_above_the_reactants_eV": {"rev-vdW-DF2": 0.86, "r²SCAN+rVV10": 0.89, "optB88-vdW": 0.91, "RPBE": 0.96, "range": "0.10 eV, 11% of their mean size (0.05 eV without RPBE)"}, "top_above_the_free_molecule_eV": {"rev-vdW-DF2": -1.35, "r²SCAN+rVV10": -1.48, "optB88-vdW": -1.17, "RPBE": 0.72, "range": "2.20 eV, 186% of their mean size (0.31 eV without RPBE)", "signs": "differ, but only by RPBE's"}, "reaction_energy_eV": {"rev-vdW-DF2": 0.25, "r²SCAN+rVV10": 0.25, "optB88-vdW": 0.21, "RPBE": -0.03, "range": "0.28 eV, 151% of their mean size (0.04 eV without RPBE)", "signs": "too near zero to tell"}, "rates": {"about": "By transition-state theory, at kT/h over the highest in free energy of the top and the two sides, with no tunnelling, diffusion or count of equivalent paths. Where two fragments meet, a constant is per site, and is to be multiplied by both coverages. The adsorbate's atoms vibrate harmonically on a rigid slab, with imaginary modes and those under 50 cm⁻¹ raised to that, which understates the entropy of what is loosely bound.", "°C": [200, 300, 400], "forward": {"rev-vdW-DF2_zero_point_change_to_the_top_eV": -0.06, "rev-vdW-DF2_prefactor_over_the_top_at_300_°C_per_s": "7.7e+12", "log10_rate_constant_per_s": {"rev-vdW-DF2": [4.3, 5.9, 7.0], "r²SCAN+rVV10": [4.0, 5.6, 6.7], "optB88-vdW": [3.8, 5.4, 6.6], "RPBE": [3.3, 5.0, 6.2], "range": [1.0, 0.9, 0.8], "range_without_RPBE": [0.5, 0.5, 0.4]}}, "backward": {"rev-vdW-DF2_zero_point_change_to_the_top_eV": -0.07, "rev-vdW-DF2_prefactor_over_the_top_at_300_°C_per_s": "5.9e+11", "log10_rate_constant_per_s": {"rev-vdW-DF2": [6.0, 7.1, 7.8], "r²SCAN+rVV10": [5.7, 6.7, 7.5], "optB88-vdW": [5.0, 6.2, 7.0], "RPBE": [2.0, 3.7, 4.9], "range": [4.0, 3.4, 2.9], "range_without_RPBE": [1.0, 0.9, 0.8]}}, "from_the_gas": {"about": "Of an ideal gas that is trapped at every collision, and then either leaves or takes this step, on 15 sites a nm².", "collisions_per_site_and_s_at_10_Pa": [7100.0, 6400.0, 5900.0], "log10_chance_per_collision": {"rev-vdW-DF2": [0.0, 0.0, 0.0], "r²SCAN+rVV10": [0.0, 0.0, 0.0], "optB88-vdW": [0.0, 0.0, 0.0], "RPBE": [-14.5, -13.3, -12.3], "range": [14.5, 13.3, 12.3], "range_without_RPBE": [0.0, 0.0, 0.0]}}}, "in_rev-vdW-DF2": {"apart": {"SiH3OC(CH3)(CHC(CH3)(O))*": "C to 1 Ru and 1 Si; O to 1 Si; C to 1 Ru; Si to 2 Ru and 1 Si; H to 1 Ru (×2)", "acac*": "O to 1 Ru; C to 1 Ru (×2); O to 1 Si", "SiH3*": "Si to 2 Ru; H to 1 Ru"}, "along_the_path": {"before": {"eV_against_the_top_on_the_structures_mesh": -0.57, "parting_O14–Si15_Å": 1.74, "bonded": "O to 1 Si (×2); C to 1 Ru (×2); Si to 2 Ru and 1 Si; H to 1 Ru (×2)"}, "top": {"eV_against_the_top_on_the_structures_mesh": 0.0, "parting_O14–Si15_Å": 2.58, "bonded": "O to 1 Si (×2); C to 1 Ru (×2); Si to 2 Ru and 1 Si; H to 1 Ru (×2)"}, "after": {"eV_against_the_top_on_the_structures_mesh": -0.09, "parting_O14–Si15_Å": 3.09, "bonded": "O to 1 Si (×2); C to 1 Ru (×2); Si to 2 Ru and 1 Si; H to 1 Ru (×2)"}}, "at_the_top": {"bonds_to_the_slab_Å": {"O6–Si(s)": [1.78], "C7–Ru(s)": [2.3], "C9–Ru(s)": [2.23], "O14–Si(s)": [1.74], "Si15–Ru(s)": [2.3, 2.32], "Si15–Si(s)": [2.54], "H17–Ru(s)": [1.69], "H18–Ru(s)": [1.68]}, "own_bonds_Å": {"C1–C5": 1.49, "C5–O6": 1.34, "C5–C7": 1.4, "C7–C9": 1.5, "C9–C10": 1.52, "C9–O14": 1.44, "Si15–H16": 1.49, "Si15–H17": 1.83, "Si15–H18": 1.91}, "bader_charge_e": -1.24, "bader_charges_e": {"C1": 0.02, "C5": 0.58, "O6": -1.32, "C7": -0.11, "C9": 0.31, "C10": 0.03, "O14": -1.3, "Si15": 1.52}, "work_function_eV": {"clean": 5.14, "with_it": 4.14}, "d_band_centre_of_the_bonded_atoms_when_clean_eV": -1.33, "largest_move_of_a_slab_atom_Å": 0.49, "wavenumbers_cm-1": "71i 91 124 138 150 189 200 223 242 253 296 300 335 350 373 412 445 459 473 482 523 571 602 635 645 755 781 841 896 918 994 997 1020 1062 1141 1172 1304 1340 1346 1404 1411 1422 1428 1475 1739 1758 2171 2889 2929 2985 2996 3013 3035 3040", "structure_Å": "C1 0.00 0.00 3.27; H2 0.48 -0.90 2.87; H3 -1.09 -0.14 3.33; H4 0.39 0.14 4.30; C5 0.37 1.20 2.47; O6 1.67 1.32 2.18; C7 -0.53 2.23 2.16; H8 -1.53 2.11 2.61; C9 -0.11 3.66 1.97; C10 0.64 4.27 3.13; H11 0.03 4.18 4.05; H12 0.84 5.34 2.95; H13 1.60 3.76 3.29; O14 -1.36 4.36 1.75; Si15 -3.67 5.51 1.71; H16 -3.94 5.71 3.16; H17 -2.28 6.70 1.63; H18 -4.11 3.66 1.65; Si(s) 1.86 1.70 0.46; Ru(s) -0.81 1.63 -0.04; Ru(s) 0.88 3.94 -0.01; Si(s) -1.68 4.05 0.07; Si(s) -5.21 6.54 -0.03; Ru(s) -4.20 4.05 0.02; Ru(s) -2.56 6.57 -0.03"}}, "doubts": ["Some of these results are doubtful; see the notes after them."], "notes_on_the_results": {"doubts": ["On PET-MAD the molecule broke as it landed in 50 of 112 tries, so it probably also has a faster way to split than this one."]}, "run_times": ["a search for a fragment's poses with the learned potential PET-MAD (82 atoms): 934 s on 16 vCPUs (AMD EPYC).", "a search for a step's saddles with the learned potential PET-MAD (82 atoms): 1,089 s on 16 vCPUs (AMD EPYC).", "rev-vdW-DF2 search for a saddle and its ends in our DFT code, with the learned potential PET-MAD choosing the steps, 2 runs (82 atoms): 635 to 691 s each on 16 vCPUs (AMD EPYC, Intel Xeon).", "rev-vdW-DF2 relaxation of a slab in our DFT code (64 atoms): 22 s on 16 vCPUs (AMD EPYC).", "rev-vdW-DF2 single point on a slab in our DFT code, with a search for lower electronic states, 3 runs (64 to 82 atoms): 13 to 200 s each on 16 vCPUs (AMD EPYC).", "r²SCAN+rVV10 single point on a slab in our DFT code, with a search for lower electronic states, 2 runs (64 to 82 atoms): 79 to 118 s each on 16 vCPUs (AMD EPYC).", "optB88-vdW single point on a slab in our DFT code, with a search for lower electronic states, 2 runs (64 to 82 atoms): 22 to 71 s each on 16 vCPUs (AMD EPYC, Intel Xeon).", "RPBE single point on a slab in our DFT code, with a search for lower electronic states, 2 runs (64 to 82 atoms): 19 to 26 s each on 16 vCPUs (AMD EPYC).", "searches for saddles and their ends with a learned potential, and not DFT (82 atoms): 21 s on one shared H100.", "rev-vdW-DF2 force constants of an adsorbate by finite differences in our DFT code, 3 runs (82 atoms): 411 to 1,194 s each on 16 vCPUs (AMD EPYC, Intel Xeon)."]}